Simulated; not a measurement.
{"formula": "Cu2HgGeS4", "space_group": "I-42m", "property": "dielectric response", "method": {"name": "r²SCAN perturbation theory, at 0 K", "program": "dft", "known_error": "In our tests against measurements, in r²SCAN, electronic permittivities over 5, in transition metals' compounds, were typically 16% too high (12 crystals), and static ones under 20 in those compounds were 13% off (10, mostly measured at room temperature)."}, "notes": ["In our tests on crystals that have gaps under 1.5 eV and no Pb or Bi, the electronic permittivity was up to 40% off.", "Our six compounds of Cu had electronic permittivities 15 to 38% too high.", "The indices and the reflectance, at normal incidence, hold well below the gap and above the vibrations, and the polarisability is by Clausius and Mossotti's relation. A single permittivity is a mean over directions, and the single index and the reflectance follow from the mean electronic permittivity. The principal indices are listed lowest first, and the birefringence is their spread.", "Tensors have x along a and y in the plane of a and b, and a Born tensor is that of the atom at its site's listed position, with a row for each direction of the field.", "The listed frequencies are harmonic, at Γ and transverse, with each degenerate set given once. Stability away from Γ wasn't calculated.", "The static permittivity is for a cell that keeps its shape, so it leaves out any part from a piezoelectric strain.", "The remaining notes are on the crystal's structure and ground state.", "The ground state's two gaps alone don't show whether spin–orbit coupling has inverted the bands.", "r²SCAN puts Cu's and Ag's filled d levels too high, so such a compound's gap is typically 0.6 to 1.1 eV too narrow, and can close."], "caution": "Some of these results are doubtful; see the notes after them.", "values": {"static_permittivity": 15.4, "electronic_permittivity": 10.5, "ionic_permittivity": 4.82, "refractive_index": 3.25, "principal_refractive_indices": [3.225, 3.225, 3.289], "birefringence": 0.063, "reflectance_below_the_gap": 0.28, "electronic_polarisability_Å3_per_formula_unit": 28.9, "static_permittivity_tensor": [[16.2, 0, 0], [0, 16.2, 0], [0, 0, 13.7]], "electronic_permittivity_tensor": [[10.4, 0, 0], [0, 10.4, 0], [0, 0, 10.8]], "born_charges_e": [{"site": "Cu", "mean": 0.89, "tensor": [[0.92, -0.27, 0], [0.27, 0.92, 0], [0, 0, 0.83]]}, {"site": "Hg", "mean": 2.73, "tensor": [[3.01, 0, 0], [0, 3.01, 0], [0, 0, 2.18]]}, {"site": "Ge", "mean": 2.94, "tensor": [[3.04, 0, 0], [0, 3.04, 0], [0, 0, 2.74]]}, {"site": "S", "mean": -1.86, "tensor": [[-1.97, -0.98, 0.15], [-0.98, -1.97, 0.15], [0.06, 0.06, -1.64]]}], "infrared_active_frequencies_cm-1": [44, 54, 106, 144, 148, 240, 259, 261, 351, 373], "permittivity_that_each_adds": [1.27, 0.27, 0.14, 0.52, 0.18, 1.26, 0.05, 0.39, 0.61, 0.14], "other_optical_frequencies_cm-1": [79, 277, 283, 291, 333], "highest_polar_longitudinal_frequency_cm-1": 381}, "structure": {"cell": {"a": 5.507, "c": 10.494}, "sites": [["Cu", "4d", 0, 0.5, 0.25], ["Hg", "2a", 0, 0, 0], ["Ge", "2b", 0, 0, 0.5], ["S", "8i", 0.2251, 0.2251, 0.365]], "relaxed_in": "r²SCAN", "starting_structure": "a measured one from the Crystallography Open Database"}, "ground_state": {"method": "r²SCAN", "program": "dft", "energy_above_hull_meV_per_atom": 0, "magnetic_order": "none"}, "notes_on_the_results": {"notes": ["Of the 4.82 that the ions add to the mean permittivity, 1.27 comes from the vibration at 44 cm⁻¹ (kinetic energy 48% Hg, 37% Cu and 15% S), 1.26 from that at 240 cm⁻¹ (73% S, 13% Ge and 13% Cu) and 0.61 from that at 351 cm⁻¹ (74% S and 25% Ge). The polar vibrations' mean frequency, weighted by what each adds and taken over inverse squares, is 77 cm⁻¹.", "The lowest optical vibration's kinetic energy is 48% Hg, 37% Cu and 15% S, and the highest one's 71% S and 29% Ge.", "Spin–orbit coupling may invert the bands, and these values, which leave it out, could then be far off."]}, "run_times": {"this_property": ["r²SCAN DFPT Γ-point phonons, permittivity and Born charges with their ground state (8 atoms, 245 k-points, 2,400-point k-mesh for the field's response in a reduced basis): 12 min on 16 vCPUs (AMD EPYC)."]}}